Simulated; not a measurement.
{"series": "Guests in place of Ni at the coincidence interface of NiAl(110) with Ta-terminated WC-type TaN(0001)", "what_changes": "the guest", "about": "These values are gathered from the members' own records, and the series may have further members that aren't given here. A pair of members is compared in the methods that have both. The methods disagree on it if two put it in opposite orders, each by more than any stated margin, and it's otherwise too close to tell if one is within that margin. Signs are counted likewise. A percentage is null where the mean size is within the margin. Agreement between methods doesn't show that they're right.", "quantities": [{"quantity": "segregation energy, in eV: the guest's lowest form at the interface less its lowest in the bulk, so negative where it's bound", "methods_and_checks": [{"for": ["Al in place of Ni", "Si in place of Ni", "P in place of Ni", "S in place of Ni", "Cl in place of Ni", "Ti in place of Ni", "Cu in place of Ni", "Ru in place of Ni"], "about": "r²SCAN relaxations, from a learned potential's search, with the other methods as single points on those structures, scaled to their own lattices. They're at 0 K, with one guest in a small periodic cell. A guest is kept to its named sort of site, in the bulk too, though it may prefer another. In our tests on 6 cases at interfaces, twice the area moved the lowest segregation energy by 0.04 eV on average (8% of the mean size, and at most 0.11 eV), and the change in the work of separation by 0.07 eV on average (8% of the mean size, and at most 0.18 eV). Harder searches on other potentials found a form over 0.05 eV lower, in the bulk or at the interface, in none of 20 random cases, and on the faces in 4 of 20. None of those tests had a compound wire or SiO2. Too few measurements could be compared to pass or fail our segregation energies at interfaces. Against the only one, a loosely measured enthalpy at Al's interface with Al₂O₃, r²SCAN bound the guest too weakly, by 57% of the measured size."}, {"for": ["Mn in place of Ni", "Co in place of Ni"], "about": "r²SCAN relaxations, from a learned potential's search, with the other methods as single points on those structures, scaled to their own lattices. They're at 0 K, with one guest in a small periodic cell. A guest is kept to its named sort of site, in the bulk too, though it may prefer another. In our tests on 6 cases at interfaces, twice the area moved the lowest segregation energy by 0.04 eV on average (8% of the mean size, and at most 0.11 eV), and the change in the work of separation by 0.07 eV on average (8% of the mean size, and at most 0.18 eV). Harder searches on other potentials found a form over 0.05 eV lower, in the bulk or at the interface, in none of 20 random cases, and on the faces in 4 of 20. None of those tests had a compound wire or SiO2. Too few measurements could be compared to pass or fail our segregation energies at interfaces. Against the only one, a loosely measured enthalpy at Al's interface with Al₂O₃, r²SCAN bound the guest too weakly, by 57% of the measured size."}], "members": [{"member": "Al in place of Ni", "r²SCAN": -0.95, "PBEsol": -0.96, "RPBE": -0.94}, {"member": "Si in place of Ni", "r²SCAN": -1.42, "PBEsol": -1.41, "RPBE": -1.35}, {"member": "P in place of Ni", "r²SCAN": -2.04, "PBEsol": -1.91, "RPBE": -1.87}, {"member": "S in place of Ni", "r²SCAN": -2.19, "PBEsol": -2.0, "RPBE": -1.92}, {"member": "Cl in place of Ni", "r²SCAN": -1.56, "PBEsol": -1.42, "RPBE": -1.33}, {"member": "Ti in place of Ni", "r²SCAN": -1.11, "PBEsol": -1.06, "RPBE": -1.05}, {"member": "Mn in place of Ni", "r²SCAN": -0.57, "PBEsol": -0.53, "RPBE": -0.53}, {"member": "Co in place of Ni", "r²SCAN": -0.14, "RPBE": -0.02}, {"member": "Cu in place of Ni", "r²SCAN": -0.19, "PBEsol": -0.2, "RPBE": -0.19}, {"member": "Ru in place of Ni", "r²SCAN": -0.18, "PBEsol": -0.2, "RPBE": -0.17}], "agreement": {"margin": 0.05, "RPBE against r²SCAN": {"on_each_member's_sign": {"agree": 9, "disagree": 0, "too_close_to_tell": 1}, "on_each_pair's_order": {"agree": 40, "disagree": 0, "too_close_to_tell": 5}, "mean_difference": 0.098, "mean_absolute_difference_as_percent_of_the_mean_size": 9.5, "mean_absolute_difference_in_changes_between_members_as_percent_of_their_mean_size": 12.2}, "PBEsol against r²SCAN": {"on_each_member's_sign": {"agree": 9, "disagree": 0}, "on_each_pair's_order": {"agree": 34, "disagree": 0, "too_close_to_tell": 2}, "mean_difference": 0.0578, "mean_absolute_difference_as_percent_of_the_mean_size": 5.9, "mean_absolute_difference_in_changes_between_members_as_percent_of_their_mean_size": 10.0}}}, {"quantity": "change in the ideal work of separation, in eV for each guest, when the interface is parted into two free faces, with the guest on the face of the wire", "methods_and_checks": [{"for": ["Al in place of Ni", "Si in place of Ni", "P in place of Ni", "S in place of Ni", "Cl in place of Ni", "Ti in place of Ni", "Cu in place of Ni", "Ru in place of Ni"], "about": "r²SCAN relaxations, from a learned potential's search, with the other methods as single points on those structures, scaled to their own lattices. They're at 0 K, with one guest in a small periodic cell. A guest is kept to its named sort of site, in the bulk too, though it may prefer another. In our tests on 6 cases at interfaces, twice the area moved the lowest segregation energy by 0.04 eV on average (8% of the mean size, and at most 0.11 eV), and the change in the work of separation by 0.07 eV on average (8% of the mean size, and at most 0.18 eV). Harder searches on other potentials found a form over 0.05 eV lower, in the bulk or at the interface, in none of 20 random cases, and on the faces in 4 of 20. None of those tests had a compound wire or SiO2. This sort missed its lab check, of the sign of a guest's effect on adhesion. With the guest in the lowest form that counted on either face, r²SCAN (in some cases r²SCAN+rVV10) had the right sign in 12 of 13 cases where it lowers a measured adhesion, and in 6 of 11 where it raises one (3 of 11 before we found values on oxides' faces unsound, and stopped counting them). With the guest kept on the wire's face those were 9 of 13 and 9 of 11. Most of the measurements are loose, and a bare face can be far more reactive than a real one."}, {"for": ["Mn in place of Ni", "Co in place of Ni"], "about": "r²SCAN relaxations, from a learned potential's search, with the other methods as single points on those structures, scaled to their own lattices. They're at 0 K, with one guest in a small periodic cell. A guest is kept to its named sort of site, in the bulk too, though it may prefer another. In our tests on 6 cases at interfaces, twice the area moved the lowest segregation energy by 0.04 eV on average (8% of the mean size, and at most 0.11 eV), and the change in the work of separation by 0.07 eV on average (8% of the mean size, and at most 0.18 eV). Harder searches on other potentials found a form over 0.05 eV lower, in the bulk or at the interface, in none of 20 random cases, and on the faces in 4 of 20. None of those tests had a compound wire or SiO2. This sort missed its lab check, of the sign of a guest's effect on adhesion. With the guest in the lowest form that counted on either face, r²SCAN (in some cases r²SCAN+rVV10) had the right sign in 12 of 13 cases where it lowers a measured adhesion, and in 6 of 11 where it raises one (3 of 11 before we found values on oxides' faces unsound, and stopped counting them). With the guest kept on the wire's face those were 9 of 13 and 9 of 11. Most of the measurements are loose, and a bare face can be far more reactive than a real one."}], "members": [{"member": "Al in place of Ni", "note": "In r²SCAN, on the faces, the cell without the guest is magnetic, which may be an artefact. The clean NiAl parts more easily within itself, so this isn't where the joint would break, and its own atoms may also gain by staying on the other face.", "r²SCAN": -0.3, "PBEsol": -0.32, "RPBE": -0.18}, {"member": "Si in place of Ni", "note": "In r²SCAN, on the faces, the cell without the guest is magnetic, which may be an artefact. The clean NiAl parts more easily within itself, so this isn't where the joint would break, and its own atoms may also gain by staying on the other face.", "r²SCAN": -0.02, "PBEsol": 0.04, "RPBE": 0.1}, {"member": "P in place of Ni", "note": "In r²SCAN, on the faces, the cell without the guest is magnetic, which may be an artefact. The clean NiAl parts more easily within itself, so this isn't where the joint would break, and its own atoms may also gain by staying on the other face.", "r²SCAN": 0.08, "PBEsol": 0.23, "RPBE": 0.18}, {"member": "S in place of Ni", "note": "In r²SCAN, on the faces, the cell without the guest is magnetic, which may be an artefact. The clean NiAl parts more easily within itself, so this isn't where the joint would break, and its own atoms may also gain by staying on the other face.", "r²SCAN": -1.4, "PBEsol": -1.06, "RPBE": -1.2}, {"member": "Cl in place of Ni", "note": "In r²SCAN, on the faces, the cell without the guest is magnetic, which may be an artefact. The clean NiAl parts more easily within itself, so this isn't where the joint would break, and its own atoms may also gain by staying on the other face.", "r²SCAN": -3.47, "PBEsol": -2.94, "RPBE": -3.13}, {"member": "Ti in place of Ni", "note": "In r²SCAN, on the faces, the cell without the guest is magnetic, which may be an artefact. The clean NiAl parts more easily within itself, so this isn't where the joint would break, and its own atoms may also gain by staying on the other face.", "r²SCAN": 0.12, "PBEsol": 0.24, "RPBE": 0.3}, {"member": "Mn in place of Ni", "note": "In r²SCAN, on the faces, the cell without the guest is magnetic, which may be an artefact. The clean NiAl parts more easily within itself, so this isn't where the joint would break, and its own atoms may also gain by staying on the other face.", "r²SCAN": -0.06, "PBEsol": 0.43, "RPBE": 0.22}, {"member": "Co in place of Ni", "r²SCAN": 0.15, "RPBE": 0.05}, {"member": "Cu in place of Ni", "note": "In r²SCAN, on the faces, the cell without the guest is magnetic, which may be an artefact. The clean NiAl parts more easily within itself, so this isn't where the joint would break, and its own atoms may also gain by staying on the other face.", "r²SCAN": -0.19, "PBEsol": -0.17, "RPBE": -0.17}, {"member": "Ru in place of Ni", "note": "In r²SCAN, on the faces, the cell without the guest is magnetic, which may be an artefact. The clean NiAl parts more easily within itself, so this isn't where the joint would break, and its own atoms may also gain by staying on the other face.", "r²SCAN": 0.21, "PBEsol": 0.23, "RPBE": 0.22}], "agreement": {"margin": 0.05, "RPBE against r²SCAN": {"on_each_member's_sign": {"agree": 7, "disagree": 1, "too_close_to_tell": 2}, "on_each_pair's_order": {"agree": 34, "disagree": 3, "too_close_to_tell": 8}, "mean_difference": 0.127, "mean_absolute_difference_as_percent_of_the_mean_size": 24.5, "mean_absolute_difference_in_changes_between_members_as_percent_of_their_mean_size": 14.9}, "PBEsol against r²SCAN": {"on_each_member's_sign": {"agree": 7, "disagree": 1, "too_close_to_tell": 1}, "on_each_pair's_order": {"agree": 29, "disagree": 3, "too_close_to_tell": 4}, "mean_difference": 0.19, "mean_absolute_difference_as_percent_of_the_mean_size": 29.9, "mean_absolute_difference_in_changes_between_members_as_percent_of_their_mean_size": 21.5}}}, {"quantity": "change in the ideal work of separation, in eV for each guest, when the interface is parted into two free faces, with the guest on the face of the other material", "methods_and_checks": [{"for": ["Al in place of Ni", "Si in place of Ni", "P in place of Ni", "S in place of Ni", "Cl in place of Ni", "Ti in place of Ni", "Cu in place of Ni", "Ru in place of Ni"], "about": "r²SCAN relaxations, from a learned potential's search, with the other methods as single points on those structures, scaled to their own lattices. They're at 0 K, with one guest in a small periodic cell. A guest is kept to its named sort of site, in the bulk too, though it may prefer another. In our tests on 6 cases at interfaces, twice the area moved the lowest segregation energy by 0.04 eV on average (8% of the mean size, and at most 0.11 eV), and the change in the work of separation by 0.07 eV on average (8% of the mean size, and at most 0.18 eV). Harder searches on other potentials found a form over 0.05 eV lower, in the bulk or at the interface, in none of 20 random cases, and on the faces in 4 of 20. None of those tests had a compound wire or SiO2. This sort missed its lab check, of the sign of a guest's effect on adhesion. With the guest in the lowest form that counted on either face, r²SCAN (in some cases r²SCAN+rVV10) had the right sign in 12 of 13 cases where it lowers a measured adhesion, and in 6 of 11 where it raises one (3 of 11 before we found values on oxides' faces unsound, and stopped counting them). With the guest kept on the wire's face those were 9 of 13 and 9 of 11. Most of the measurements are loose, and a bare face can be far more reactive than a real one."}, {"for": ["Mn in place of Ni", "Co in place of Ni"], "about": "r²SCAN relaxations, from a learned potential's search, with the other methods as single points on those structures, scaled to their own lattices. They're at 0 K, with one guest in a small periodic cell. A guest is kept to its named sort of site, in the bulk too, though it may prefer another. In our tests on 6 cases at interfaces, twice the area moved the lowest segregation energy by 0.04 eV on average (8% of the mean size, and at most 0.11 eV), and the change in the work of separation by 0.07 eV on average (8% of the mean size, and at most 0.18 eV). Harder searches on other potentials found a form over 0.05 eV lower, in the bulk or at the interface, in none of 20 random cases, and on the faces in 4 of 20. None of those tests had a compound wire or SiO2. This sort missed its lab check, of the sign of a guest's effect on adhesion. With the guest in the lowest form that counted on either face, r²SCAN (in some cases r²SCAN+rVV10) had the right sign in 12 of 13 cases where it lowers a measured adhesion, and in 6 of 11 where it raises one (3 of 11 before we found values on oxides' faces unsound, and stopped counting them). With the guest kept on the wire's face those were 9 of 13 and 9 of 11. Most of the measurements are loose, and a bare face can be far more reactive than a real one."}], "members": [{"member": "Al in place of Ni", "note": "In r²SCAN, on the faces, the cell without the guest is magnetic, which may be an artefact. The clean NiAl parts more easily within itself, so this isn't where the joint would break, and its own atoms may also gain by staying on the other face.", "r²SCAN": -0.06, "PBEsol": 0.1, "RPBE": 0.06}, {"member": "Si in place of Ni", "note": "In r²SCAN, on the faces, the cell without the guest is magnetic, which may be an artefact. The clean NiAl parts more easily within itself, so this isn't where the joint would break, and its own atoms may also gain by staying on the other face.", "r²SCAN": -0.48, "PBEsol": -0.2, "RPBE": -0.37}, {"member": "P in place of Ni", "note": "In r²SCAN, on the faces, the cell without the guest is magnetic, which may be an artefact. The clean NiAl parts more easily within itself, so this isn't where the joint would break, and its own atoms may also gain by staying on the other face.", "r²SCAN": -1.79, "PBEsol": -1.43, "RPBE": -1.61}, {"member": "S in place of Ni", "note": "In r²SCAN, on the faces, the cell without the guest is magnetic, which may be an artefact. The clean NiAl parts more easily within itself, so this isn't where the joint would break, and its own atoms may also gain by staying on the other face.", "r²SCAN": -3.41, "PBEsol": -3.01, "RPBE": -3.15}, {"member": "Cl in place of Ni", "note": "In r²SCAN, on the faces, the cell without the guest is magnetic, which may be an artefact. The clean NiAl parts more easily within itself, so this isn't where the joint would break, and its own atoms may also gain by staying on the other face.", "r²SCAN": -4.89, "PBEsol": -4.37, "RPBE": -4.4}, {"member": "Ti in place of Ni", "note": "In r²SCAN, on the faces, the cell without the guest is magnetic, which may be an artefact. The clean NiAl parts more easily within itself, so this isn't where the joint would break, and its own atoms may also gain by staying on the other face.", "r²SCAN": -0.15, "PBEsol": 0.38, "RPBE": 0.25}, {"member": "Mn in place of Ni", "note": "In r²SCAN, on the faces, the cell without the guest is magnetic, which may be an artefact. The clean NiAl parts more easily within itself, so this isn't where the joint would break, and its own atoms may also gain by staying on the other face.", "r²SCAN": 0.23, "PBEsol": 1.07, "RPBE": 0.57}, {"member": "Co in place of Ni", "r²SCAN": 0.9, "RPBE": 0.76}, {"member": "Cu in place of Ni", "note": "In r²SCAN, on the faces, the cell without the guest is magnetic, which may be an artefact. The clean NiAl parts more easily within itself, so this isn't where the joint would break, and its own atoms may also gain by staying on the other face.", "r²SCAN": 0.41, "PBEsol": 0.46, "RPBE": 0.18}, {"member": "Ru in place of Ni", "note": "In r²SCAN, on the faces, the cell without the guest is magnetic, which may be an artefact. The clean NiAl parts more easily within itself, so this isn't where the joint would break, and its own atoms may also gain by staying on the other face.", "r²SCAN": 0.9, "PBEsol": 1.17, "RPBE": 0.77}], "agreement": {"margin": 0.05, "RPBE against r²SCAN": {"on_each_member's_sign": {"agree": 8, "disagree": 2}, "on_each_pair's_order": {"agree": 41, "disagree": 3, "too_close_to_tell": 1}, "mean_difference": 0.14, "mean_absolute_difference_as_percent_of_the_mean_size": 18.2, "mean_absolute_difference_in_changes_between_members_as_percent_of_their_mean_size": 13.7}, "PBEsol against r²SCAN": {"on_each_member's_sign": {"agree": 7, "disagree": 2}, "on_each_pair's_order": {"agree": 34, "disagree": 2}, "mean_difference": 0.379, "mean_absolute_difference_as_percent_of_the_mean_size": 27.7, "mean_absolute_difference_in_changes_between_members_as_percent_of_their_mean_size": 12.5}}}]}